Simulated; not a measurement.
{"formula": "In2S", "space_group": "P31m", "property": "lattice thermal conductivity", "of": {"temperature_K": 300}, "method": {"name": "the phonons' Boltzmann equation with three-phonon, four-phonon and isotope scattering but none by electrons, and wave-like tunnelling between branches, on forces from r²SCAN+rVV10", "program": "The DFT code, phono3py 4.13 and FourPhonon 1.3, with our own scripts for the force constants", "known_error": "In our tests near 300 K, some in PBEsol, crystals that were too anharmonic for this method or had imaginary modes came out at 0.3 to 4 times the measured value."}, "notes": ["An element's sites are numbered in the order in which the structure lists them.", "The supercells' electrons are smeared by 0.2 eV, which weakens any anomaly that comes from the Fermi surface.", "Wavevectors q are in the reciprocal axes of the conventional cell."], "caution": "Some of these results are doubtful; see the notes after them.", "values": {"conductivity_W_per_m_K": null}, "structure": {"cell": {"a": 6.62, "c": 5.867}, "sites": [["In", "3c", 0.2916, 0, 0], ["In", "3c", 0.6303, 0, 0.4122], ["S", "1a", 0, 0, 0.5993], ["S", "2b", "1/3", "2/3", 0.7488]], "relaxed_in": "r²SCAN+rVV10", "starting_structure": "a guess, made by putting other elements into another crystal's structure, and relaxing or resizing it with learned potentials"}, "ground_state": {"method": "r²SCAN+rVV10", "program": "dft", "energy_above_hull_meV_per_atom": 79, "magnetic_order": "none"}, "notes_on_the_results": {"notes": ["The conductivity isn't settled, since in displacements as large as thermal motion's at 300 K the cubic forces are 32.6% of the harmonic ones, and we trust force constants of the lattice at rest only up to 30%. The fitted force constants give no imaginary phonon.", "Its phonons' widths are on average 18.0% of their frequencies, counting none as over 100%, where we trust this perturbation theory only up to 8%. The solution itself came to 0.51 W/(m K), as a mean over directions. That and the figures below may be far off, and count as no values. In our tests, crystals that were too anharmonic mostly came out at 0.4 to 0.9 times their measured conductivities, but CuI at 4 times. The force constants were fitted to the forces in 158 randomly displaced supercells, without the long-range forces of Born charges, which need a gap.", "By direction, the solution came to 0.51 W/(m K) in the plane of a and b, and 0.50 along c.", "In r²SCAN+rVV10 the crystal has no gap, or one of under 0.1 eV. Heat that electrons carry, which is most of a good metal's, is left out, and so is their scattering of phonons. In our test, InAs, InSb and black phosphorus, whose calculated gaps are under 0.1 eV, came within 13% of their measured conductivities. Cu, TiC and θ-TaN came within 15% of the lattice's part in published calculations that have that scattering, but W was 4 times as high. Al was about 2 to 3.5 times as high as published even without it. TiN, HfN, TaC and NbC, which were checked for their high values, were 4 to 9 times as high as published lattice parts.", "The heat capacity is 1.63 MJ/(m³ K). In displacements as large as classical thermal motion's, the cubic forces are 33% of the harmonic ones. The strongest bonds set that figure, which says little of a loosely held atom. Over all the modes, most of which carry little heat, the phonons' widths are on average 18.0% of their frequencies. Four-phonon collisions make 28% of the scattering of those that carry the heat.", "Half of the heat is carried by phonons below 27 cm⁻¹, and nine tenths below 107, in a spectrum that reaches 209. Half is carried by free paths of over 2.1 nm, in modes that hold 1.7% of the heat capacity. Half is carried by phonons that are faster than 1.5 km/s, and half by those that live longer than 1.4 ps. These medians follow whichever modes still carry the heat, so more scattering can raise them.", "By frequency, in steps of 20 cm⁻¹ from zero, the shares of the heat are 32, 34, 14, 6, 3, 1, 2, 2 and 2%, with 3% above 180. By branch, counted from the lowest at each wavevector, the first 6 carry 26, 19, 18, 5, 3 and 3%, and the other 21 together 25%.", "These are the 8 modes with the largest shares of the heat on this mesh of 1,331 wavevectors, each with its number of equivalent wavevectors, its frequency, speed and lifetime, and their joint share: branch 1 at q = (1/11, 0, 1/11), ×12, 10 cm⁻¹, 2.1 km/s, 12 ps, 5.4%; branch 3 at q = (1/11, 0, 0), ×6, 16 cm⁻¹, 3.0 km/s, 8.6 ps, 4.6%; branch 2 at q = (1/11, 0, 1/11), ×12, 12 cm⁻¹, 2.2 km/s, 8.0 ps, 4.1%; branch 3 at q = (1/11, 0, 1/11), ×12, 23 cm⁻¹, 3.1 km/s, 3.6 ps, 3.7%; branch 2 at q = (1/11, 0, 0), ×6, 12 cm⁻¹, 2.1 km/s, 9.8 ps, 2.6%; branch 3 at q = (0, 0, 1/11), ×2, 15 cm⁻¹, 2.9 km/s, 10 ps, 1.8%; branch 1 at q = (2/11, 0, 1/11), ×12, 15 cm⁻¹, 2.0 km/s, 4.5 ps, 1.5%; branch 1 at q = (1/11, 0, 0), ×6, 5 cm⁻¹, 0.99 km/s, 24 ps, 1.4%. The modes nearest Γ also stand for the longer waves that the mesh misses, so their shares, and those of the lowest frequencies, depend on the mesh. The four-phonon rates are sampled at random, so the lifetime and share of a mode that is scattered mostly that way can be far off.", "It would be 23% higher without four-phonon scattering, the same with one isotope of each element, and 1% lower by relaxation times, which treat every collision as resisting the flow. Tunnelling between modes gives 49% of it, or 0.25 W/(m K), which is left out of the shares of the heat above. Our own correction for the longest sound waves, which phono3py's mesh samples poorly, gives 5% of the conductivity. In grains of 100 nm, whose walls scatter every phonon, it is 0.49 W/(m K), or 96% as much. Of the heat in those grains, tunnelling aside, half is carried below 29 cm⁻¹ and nine tenths below 117, and the lowest three branches carry 61%. Tunnelling isn't calculated again for the mean values without four-phonon scattering, with one isotope of each element and in grains, but is held at 0.25 W/(m K).", "By the fitted force constants, the lowest optical mode at Γ is 22 cm⁻¹, with 78% of its kinetic energy on In (55% on In2 and 22% on In1) and 22% on S (22% on S2); and the lowest mode of the waves that double the cell, at M, is 22 cm⁻¹, with 84% of its kinetic energy on In (52% on In2 and 31% on In1) and 16% on S (12% on S2). Under 40 cm⁻¹ the fit can be off by tens of cm⁻¹, and can hide a weak instability.", "At 300 K its phonons are strongly damped. Heat then also shifts their frequencies, which is left out, and can change the value by a third or more.", "A separate calculation of its harmonic spectrum, by frozen waves, found no imaginary mode at its own wavevectors.", "The remaining notes are on the crystal's structure and ground state.", "The crystal's relaxation began in space group P3 with 9 atoms in the primitive cell, and ended within 0.03 Å of the higher symmetry of space group P31m."]}, "run_times": {"this_property": ["Drawing of randomly displaced supercells: 1 s on 4 vCPUs (Intel Xeon).", "r²SCAN+rVV10 single point, 162 runs: from 12 s (36 atoms, 18 k-points) to 59 s (45 atoms, 36 k-points) on 16 vCPUs (AMD EPYC), summing to 59 min.", "phono3py and FourPhonon, phonon Boltzmann transport with three-phonon scattering and randomly sampled four-phonon processes, after a fit of force constants to given forces (9 atoms, 1,331 three-phonon q-points): 4.6 min on 16 vCPUs (Intel Xeon).", "Together these used 17 vCPU-hours."]}}